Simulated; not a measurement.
{"material": "amorphous B₀.₆Y₀.₄O₁.₅ on 4H-SiC", "family": "amorphous insulators on GaN and silicon carbide", "design": {"channel": "4H-SiC", "host": "B", "guest": "Y", "share": 0.4, "nitrogen": 0}, "what": "one periodic stack of amorphous B₀.₆Y₀.₄O₁.₅ and 4H-SiC(0001), with two interfaces", "formula": "Y17B25C120H24O75Si120", "method": "Quenched from the melt with the learned potential PET-MAD, and partly relaxed in r²SCAN with the channel's inner planes held. The barriers use this stack's line-up, HSE06 edges for the channel, and dielectric-dependent PBE0 edges for the vibrating glass. The channel is two mirrored halves, whose backs are capped with hydrogen and face each other across a gap.", "check_against_measurements": {"summary": "Barriers for holes were compared with 18 photoemission values from three groups, mostly of simple oxides on GaN. A change of insulator within one group's values was 0.63 eV off, against 1.03 eV for predicting no change, but among the metal oxides alone it was hardly better than predicting no change. Barriers for electrons failed the same check (1.6 eV off, no better than no change), and oxynitrides, the interface's own dipole and the other properties are unchecked.", "properties": {"barrier for holes": {"bar": "missed, with an error in a change of 0.63 eV, where 0.5 was allowed and predicting no change gives 1.03", "least_change_taken_as_resolved": "0.65 eV"}}, "failed": {"barrier for electrons": "an error in a change of 1.63 eV, against a bar of 0.50 and 1.60 for predicting no change"}}, "known_limit": "Against 12 measured cases on GaN and SiC, ten of this method's conduction edges were within about 0.8 eV, as often high as low. MgO's was about 3 eV too low, and that of an oxide of Al and Ti 1.5 eV too high. So a change in the barrier for electrons between insulators was no better than predicting none.", "caveats": ["By our own rule, a cell is partly crystallised if its cations' strongest Bragg peak is over half a perfect crystal's. Glassy ones have 0.15 to 0.4 of it, and some lie between.", "The hybrid's gaps of these glasses can miss those of real films by about 2 eV either way. Silica's is 9.9 eV against a measured 8.9 (Afanas'ev and Stesmans, 2000), and MgO's barriers on GaN are 2.3 eV for holes and 0.1 for electrons, against a measured 1.2 and 2.8 (Supardan and colleagues, 2019)."], "quench_ps": 13.8, "partly_crystallised": false, "strongest_bragg_peak_of_the_cations": 0.249, "barriers_ev": {"electrons": 1.797, "holes": 2.815}, "r2scan_gap_at_one_k_point_ev": 2.595, "largest_force_left_ev_angstrom": 0.089, "structure_from_learned_potential": {"lattice_angstrom": [[9.228, 5.328, 0.0], [-9.228, 5.328, 0.0], [0.0, 0.0, 44.947]], "sites_fractional": [["Si", 0.0051, 0.505, 0.6102], ["Si", 0.1686, 0.8372, 0.6092], ["Si", 0.998, 0.9999, 0.6093], ["Si", 0.1671, 0.3314, 0.6087], ["Si", 0.3264, 0.6654, 0.61], ["Si", 0.3323, 0.1734, 0.6087], ["Si", 0.504, 0.5076, 0.6095], ["Si", 0.6636, 0.8267, 0.6107], ["Si", 0.5008, 0.9989, 0.6101], ["Si", 0.6644, 0.3324, 0.611], ["Si", 0.8334, 0.667, 0.6102], ["Si", 0.8334, 0.1671, 0.612], ["C", 0.1662, 0.6696, 0.5946], ["C", 0.3366, 0.0059, 0.5965], ["C", 0.1642, 0.1658, 0.5944], ["C", 0.3327, 0.5008, 0.5962], ["C", 0.4976, 0.8304, 0.5966], ["C", 0.5015, 0.3379, 0.5961], ["C", 0.6688, 0.6675, 0.5946], ["C", 0.8293, 0.9984, 0.5969], ["C", 0.667, 0.167, 0.5968], ["C", 0.8336, 0.4983, 0.5972], ["C", 0.0001, 0.8345, 0.5955], ["C", 0.0008, 0.3346, 0.5968], ["Si", 0.1664, 0.667, 0.5534], ["Si", 0.334, 0.0011, 0.554], ["Si", 0.166, 0.1662, 0.5531], ["Si", 0.3332, 0.5004, 0.5539], ["Si", 0.4995, 0.8325, 0.5542], ["Si", 0.5007, 0.3345, 0.5538], ["Si", 0.6673, 0.6671, 0.5534], ["Si", 0.8321, 0.9994, 0.5544], ["Si", 0.6669, 0.1668, 0.5544], ["Si", 0.8333, 0.4995, 0.5544], ["Si", 0.9997, 0.8333, 0.5538], ["Si", 0.9999, 0.3335, 0.5542], ["C", 0.1667, 0.5, 0.5398], ["C", 0.3333, 0.8333, 0.5398], ["C", 0.1667, 1.0, 0.5398], ["C", 0.3333, 0.3333, 0.5398], ["C", 0.5, 0.6667, 0.5398], ["C", 0.5, 0.1667, 0.5398], ["C", 0.6667, 0.5, 0.5398], ["C", 0.8333, 0.8333, 0.5398], ["C", 0.6667, 1.0, 0.5398], ["C", 0.8333, 0.3333, 0.5398], ["C", 0.0, 0.6667, 0.5398], ["C", 0.0, 0.1667, 0.5398], ["Si", 0.1667, 0.5, 0.4977], ["Si", 0.3333, 0.8333, 0.4977], ["Si", 0.1667, 1.0, 0.4977], ["Si", 0.3333, 0.3333, 0.4977], ["Si", 0.5, 0.6667, 0.4977], ["Si", 0.5, 0.1667, 0.4977], ["Si", 0.6667, 0.5, 0.4977], ["Si", 0.8333, 0.8333, 0.4977], ["Si", 0.6667, 1.0, 0.4977], ["Si", 0.8333, 0.3333, 0.4977], ["Si", 0.0, 0.6667, 0.4977], ["Si", 0.0, 0.1667, 0.4977], ["C", 0.1667, 0.6667, 0.4836], ["C", 0.3333, 0.0, 0.4836], ["C", 0.1667, 0.1667, 0.4836], ["C", 0.3333, 0.5, 0.4836], ["C", 0.5, 0.8333, 0.4836], ["C", 0.5, 0.3333, 0.4836], ["C", 0.6667, 0.6667, 0.4836], ["C", 0.8333, 0.0, 0.4836], ["C", 0.6667, 0.1667, 0.4836], ["C", 0.8333, 0.5, 0.4836], ["C", 0.0, 0.8333, 0.4836], ["C", 0.0, 0.3333, 0.4836], ["Si", 0.1667, 0.6667, 0.4416], ["Si", 0.3333, 0.0, 0.4416], ["Si", 0.1667, 0.1667, 0.4416], ["Si", 0.3333, 0.5, 0.4416], ["Si", 0.5, 0.8333, 0.4416], ["Si", 0.5, 0.3333, 0.4416], ["Si", 0.6667, 0.6667, 0.4416], ["Si", 0.8333, 0.0, 0.4416], ["Si", 0.6667, 0.1667, 0.4416], ["Si", 0.8333, 0.5, 0.4416], ["Si", 0.0, 0.8333, 0.4416], ["Si", 0.0, 0.3333, 0.4416], ["C", 1.0, 0.5, 0.4278], ["C", 0.1667, 0.8333, 0.4278], ["C", 0.0, 0.0, 0.4278], ["C", 0.1667, 0.3333, 0.4278], ["C", 0.3333, 0.6667, 0.4278], ["C", 0.3333, 0.1667, 0.4278], ["C", 0.5, 0.5, 0.4278], ["C", 0.6667, 0.8333, 0.4278], ["C", 0.5, 1.0, 0.4278], ["C", 0.6667, 0.3333, 0.4278], ["C", 0.8333, 0.6667, 0.4278], ["C", 0.8333, 0.1667, 0.4278], ["Si", 1.0, 0.5, 0.3856], ["Si", 0.1667, 0.8333, 0.3856], ["Si", 0.0, 0.0, 0.3856], ["Si", 0.1667, 0.3333, 0.3856], ["Si", 0.3333, 0.6667, 0.3856], ["Si", 0.3333, 0.1667, 0.3856], ["Si", 0.5, 0.5, 0.3856], ["Si", 0.6667, 0.8333, 0.3856], ["Si", 0.5, 1.0, 0.3856], ["Si", 0.6667, 0.3333, 0.3856], ["Si", 0.8333, 0.6667, 0.3856], ["Si", 0.8333, 0.1667, 0.3856], ["C", 0.1667, 0.6667, 0.3716], ["C", 0.3333, 0.0, 0.3716], ["C", 0.1667, 0.1667, 0.3716], ["C", 0.3333, 0.5, 0.3716], ["C", 0.5, 0.8333, 0.3716], ["C", 0.5, 0.3333, 0.3716], ["C", 0.6667, 0.6667, 0.3716], ["C", 0.8333, 0.0, 0.3716], ["C", 0.6667, 0.1667, 0.3716], ["C", 0.8333, 0.5, 0.3716], ["C", 0.0, 0.8333, 0.3716], ["C", 0.0, 0.3333, 0.3716], ["H", 0.1667, 0.6667, 0.3478], ["H", 0.3333, 0.0, 0.3478], ["H", 0.1667, 0.1667, 0.3478], ["H", 0.3333, 0.5, 0.3478], ["H", 0.5, 0.8333, 0.3478], ["H", 0.5, 0.3333, 0.3478], ["H", 0.6667, 0.6667, 0.3478], ["H", 0.8333, 0.0, 0.3478], ["H", 0.6667, 0.1667, 0.3478], ["H", 0.8333, 0.5, 0.3478], ["H", 0.0, 0.8333, 0.3478], ["H", 0.0, 0.3333, 0.3478], ["Si", 0.0022, 0.5094, 0.9993], ["Si", 0.1714, 0.8398, 0.0031], ["Si", 0.9985, 0.001, 0.0021], ["Si", 0.1674, 0.3327, 0.9973], ["Si", 0.3311, 0.6687, 0.9998], ["Si", 0.3335, 0.1668, 0.0016], ["Si", 0.4997, 0.5047, 1.0], ["Si", 0.6744, 0.8405, 0.0001], ["Si", 0.4968, 0.005, 0.0003], ["Si", 0.6695, 0.3385, 0.9983], ["Si", 0.8353, 0.6711, 0.9998], ["Si", 0.8314, 0.1717, 0.9983], ["C", 0.1681, 0.6712, 0.0149], ["C", 0.336, 0.0047, 0.0164], ["C", 0.1667, 0.1682, 0.0136], ["C", 0.3307, 0.5006, 0.0133], ["C", 0.5029, 0.8378, 0.0121], ["C", 0.5006, 0.3362, 0.0131], ["C", 0.6678, 0.6714, 0.0139], ["C", 0.8351, 0.0067, 0.0145], ["C", 0.6656, 0.1697, 0.0131], ["C", 0.8337, 0.5033, 0.0139], ["C", 0.0016, 0.8364, 0.0146], ["C", 0.0013, 0.3372, 0.0117], ["Si", 0.1665, 0.6668, 0.0564], ["Si", 0.3343, 0.001, 0.0573], ["Si", 0.1667, 0.1674, 0.0561], ["Si", 0.3323, 0.4997, 0.0556], ["Si", 0.5008, 0.8341, 0.0555], ["Si", 0.5006, 0.334, 0.0556], ["Si", 0.6667, 0.6674, 0.0559], ["Si", 0.8334, 0.0014, 0.0563], ["Si", 0.6666, 0.1675, 0.0556], ["Si", 0.8332, 0.5003, 0.0557], ["Si", 0.9999, 0.8334, 0.0565], ["Si", 0.0003, 0.334, 0.0549], ["C", 0.1667, 0.5, 0.0699], ["C", 0.3333, 0.8333, 0.0699], ["C", 0.1667, 1.0, 0.0699], ["C", 0.3333, 0.3333, 0.0699], ["C", 0.5, 0.6667, 0.0699], ["C", 0.5, 0.1667, 0.0699], ["C", 0.6667, 0.5, 0.0699], ["C", 0.8333, 0.8333, 0.0699], ["C", 0.6667, 1.0, 0.0699], ["C", 0.8333, 0.3333, 0.0699], ["C", 0.0, 0.6667, 0.0699], ["C", 0.0, 0.1667, 0.0699], ["Si", 0.1667, 0.5, 0.112], ["Si", 0.3333, 0.8333, 0.112], ["Si", 0.1667, 1.0, 0.112], ["Si", 0.3333, 0.3333, 0.112], ["Si", 0.5, 0.6667, 0.112], ["Si", 0.5, 0.1667, 0.112], ["Si", 0.6667, 0.5, 0.112], ["Si", 0.8333, 0.8333, 0.112], ["Si", 0.6667, 1.0, 0.112], ["Si", 0.8333, 0.3333, 0.112], ["Si", 0.0, 0.6667, 0.112], ["Si", 0.0, 0.1667, 0.112], ["C", 0.1667, 0.6667, 0.1261], ["C", 0.3333, 0.0, 0.1261], ["C", 0.1667, 0.1667, 0.1261], ["C", 0.3333, 0.5, 0.1261], ["C", 0.5, 0.8333, 0.1261], ["C", 0.5, 0.3333, 0.1261], ["C", 0.6667, 0.6667, 0.1261], ["C", 0.8333, 0.0, 0.1261], ["C", 0.6667, 0.1667, 0.1261], ["C", 0.8333, 0.5, 0.1261], ["C", 0.0, 0.8333, 0.1261], ["C", 0.0, 0.3333, 0.1261], ["Si", 0.1667, 0.6667, 0.1681], ["Si", 0.3333, 0.0, 0.1681], ["Si", 0.1667, 0.1667, 0.1681], ["Si", 0.3333, 0.5, 0.1681], ["Si", 0.5, 0.8333, 0.1681], ["Si", 0.5, 0.3333, 0.1681], ["Si", 0.6667, 0.6667, 0.1681], ["Si", 0.8333, 0.0, 0.1681], ["Si", 0.6667, 0.1667, 0.1681], ["Si", 0.8333, 0.5, 0.1681], ["Si", 0.0, 0.8333, 0.1681], ["Si", 0.0, 0.3333, 0.1681], ["C", 1.0, 0.5, 0.1819], ["C", 0.1667, 0.8333, 0.1819], ["C", 0.0, 0.0, 0.1819], ["C", 0.1667, 0.3333, 0.1819], ["C", 0.3333, 0.6667, 0.1819], ["C", 0.3333, 0.1667, 0.1819], ["C", 0.5, 0.5, 0.1819], ["C", 0.6667, 0.8333, 0.1819], ["C", 0.5, 1.0, 0.1819], ["C", 0.6667, 0.3333, 0.1819], ["C", 0.8333, 0.6667, 0.1819], ["C", 0.8333, 0.1667, 0.1819], ["Si", 1.0, 0.5, 0.2241], ["Si", 0.1667, 0.8333, 0.2241], ["Si", 0.0, 0.0, 0.2241], ["Si", 0.1667, 0.3333, 0.2241], ["Si", 0.3333, 0.6667, 0.2241], ["Si", 0.3333, 0.1667, 0.2241], ["Si", 0.5, 0.5, 0.2241], ["Si", 0.6667, 0.8333, 0.2241], ["Si", 0.5, 1.0, 0.2241], ["Si", 0.6667, 0.3333, 0.2241], ["Si", 0.8333, 0.6667, 0.2241], ["Si", 0.8333, 0.1667, 0.2241], ["C", 0.1667, 0.6667, 0.2381], ["C", 0.3333, 0.0, 0.2381], ["C", 0.1667, 0.1667, 0.2381], ["C", 0.3333, 0.5, 0.2381], ["C", 0.5, 0.8333, 0.2381], ["C", 0.5, 0.3333, 0.2381], ["C", 0.6667, 0.6667, 0.2381], ["C", 0.8333, 0.0, 0.2381], ["C", 0.6667, 0.1667, 0.2381], ["C", 0.8333, 0.5, 0.2381], ["C", 0.0, 0.8333, 0.2381], ["C", 0.0, 0.3333, 0.2381], ["H", 0.1667, 0.6667, 0.2619], ["H", 0.3333, 0.0, 0.2619], ["H", 0.1667, 0.1667, 0.2619], ["H", 0.3333, 0.5, 0.2619], ["H", 0.5, 0.8333, 0.2619], ["H", 0.5, 0.3333, 0.2619], ["H", 0.6667, 0.6667, 0.2619], ["H", 0.8333, 0.0, 0.2619], ["H", 0.6667, 0.1667, 0.2619], ["H", 0.8333, 0.5, 0.2619], ["H", 0.0, 0.8333, 0.2619], ["H", 0.0, 0.3333, 0.2619], ["O", 0.2883, 0.9867, 0.9232], ["O", 0.2693, 0.5536, 0.7312], ["O", 0.9593, 0.662, 0.708], ["Y", 0.0629, 0.0676, 0.7966], ["B", 0.4298, 0.4193, 0.8877], ["Y", 0.1147, 0.8192, 0.8481], ["O", 0.5484, 0.19, 0.8069], ["O", 0.8125, 0.8726, 0.7912], ["B", 0.1664, 0.6216, 0.6599], ["O", 0.0344, 0.5269, 0.6468], ["O", 0.4437, 0.4149, 0.8581], ["O", 0.2443, 0.1306, 0.7645], ["B", 0.5956, 0.6607, 0.6617], ["B", 0.1229, 0.3365, 0.8188], ["O", 0.984, 0.2405, 0.8071], ["O", 0.3216, 0.6689, 0.9641], ["O", 0.5058, 0.983, 0.6461], ["Y", 0.4603, 0.5923, 0.8275], ["O", 0.9025, 0.5997, 0.8562], ["O", 0.3208, 0.1319, 0.9647], ["O", 0.7346, 0.1285, 0.7976], ["O", 0.4456, 0.7854, 0.9122], ["O", 0.1473, 0.6884, 0.7407], ["O", 0.836, 0.6842, 0.9642], ["B", 0.5038, 0.8499, 0.7766], ["O", 0.9132, 0.2127, 0.7218], ["O", 0.7483, 0.2052, 0.8973], ["B", 0.5719, 0.2843, 0.673], ["B", 0.5624, 0.4455, 0.7751], ["B", 0.4966, 0.9645, 0.727], ["O", 0.6508, 0.3248, 0.6474], ["O", 0.0028, 0.0062, 0.6457], ["O", 0.4959, 0.4392, 0.7476], ["Y", 0.3437, 0.5272, 0.9314], ["O", 0.1756, 0.3162, 0.9606], ["O", 0.8164, 0.169, 0.9618], ["B", 0.8524, 0.287, 0.7252], ["B", 0.252, 0.2547, 0.6601], ["B", 0.9207, 0.6128, 0.8862], ["O", 0.1995, 0.2689, 0.8237], ["O", 0.6772, 0.3467, 0.9622], ["O", 0.5136, 0.5315, 0.6457], ["B", 0.8593, 0.2573, 0.8055], ["Y", 0.1776, 0.716, 0.9284], ["B", 0.6269, 0.1961, 0.8832], ["O", 0.1638, 0.9509, 0.7194], ["O", 0.14, 0.5075, 0.9132], ["O", 0.4891, 0.1386, 0.6818], ["O", 0.2121, 0.9917, 0.8135], ["O", 0.5297, 0.8773, 0.7456], ["O", 0.61, 0.6555, 0.6915], ["O", 0.5192, 0.9468, 0.6977], ["O", 0.5304, 0.5331, 0.9043], ["Y", 0.2479, 0.9223, 0.7699], ["Y", 0.6842, 0.5213, 0.9357], ["O", 0.1596, 0.7001, 0.8103], ["O", 0.7306, 0.7294, 0.7462], ["B", 0.5924, 0.0981, 0.7992], ["O", 0.6115, 0.2795, 0.8631], ["O", 0.8704, 0.382, 0.8123], ["O", 0.6498, 0.7942, 0.6469], ["O", 0.327, 0.2023, 0.6449], ["Y", 0.1672, 0.1317, 0.9281], ["Y", 0.38, 0.205, 0.8337], ["O", 0.8426, 0.1702, 0.6478], ["B", 0.4003, 0.7821, 0.8828], ["Y", 0.0062, 0.8298, 0.6718], ["Y", 0.4972, 0.6487, 0.732], ["B", 0.1879, 0.5829, 0.7485], ["O", 0.138, 0.5175, 0.7754], ["O", 0.2012, 0.8676, 0.967], ["O", 0.9825, 0.8907, 0.7567], ["O", 0.4396, 0.0403, 0.7389], ["Y", 0.9201, 0.3648, 0.9281], ["Y", 0.724, 0.4533, 0.8251], ["Y", 0.3638, 0.2008, 0.7228], ["O", 0.0099, 0.5312, 0.9635], ["O", 0.5684, 0.3707, 0.6943], ["O", 0.2813, 0.0501, 0.873], ["B", 0.8154, 0.8048, 0.8193], ["O", 0.2964, 0.6551, 0.6464], ["O", 0.2246, 0.2333, 0.6896], ["O", 0.9508, 0.9572, 0.7071], ["O", 0.1744, 0.3135, 0.6459], ["O", 0.4304, 0.723, 0.8601], ["O", 0.4798, 0.7203, 0.7851], ["O", 0.467, 0.0086, 0.9629], ["O", 0.9817, 0.9946, 0.9648], ["B", 0.5035, 0.0218, 0.6742], ["O", 0.7117, 0.8712, 0.9628], ["O", 0.4857, 0.9499, 0.7931], ["O", 0.3044, 0.3208, 0.9035], ["O", 0.1743, 0.8397, 0.6449], ["O", 0.5006, 0.5106, 0.9639], ["B", 0.1488, 0.5721, 0.8036], ["O", 0.4941, 0.4176, 0.8022], ["Y", 0.9769, 0.1465, 0.6799], ["B", 0.328, 0.0019, 0.9541], ["B", 0.0355, 0.9394, 0.7269], ["O", 0.5056, 0.0703, 0.8954], ["O", 0.842, 0.5036, 0.9065], ["B", 0.8513, 0.9513, 0.9491], ["Y", 0.7314, 0.5327, 0.7239], ["O", 0.9449, 0.8834, 0.833], ["O", 0.171, 0.6634, 0.6891], ["O", 0.7918, 0.36, 0.7286], ["O", 0.8329, 0.6709, 0.646], ["O", 0.7063, 0.4872, 0.7744], ["O", 0.1777, 0.4839, 0.8241], ["B", 0.3495, 0.9972, 0.8917], ["B", 0.8312, 0.8231, 0.7638], ["O", 0.0297, 0.7434, 0.897], ["Y", 0.639, 0.0037, 0.9268], ["B", 0.0892, 0.6699, 0.7116], ["O", 0.8619, 0.9978, 0.9214], ["O", 0.7005, 0.6782, 0.8272], ["O", 0.3051, 0.841, 0.8808]]}, "structure_after_r2scan": {"lattice_angstrom": [[9.228, 5.328, 0.0], [-9.228, 5.328, 0.0], [0.0, 0.0, 44.947]], "sites_fractional": [["Si", 0.0046, 0.5025, 0.6099], ["Si", 0.1687, 0.8347, 0.609], ["Si", 0.998, 0.9967, 0.6091], ["Si", 0.1671, 0.3289, 0.6088], ["Si", 0.3266, 0.6632, 0.6095], ["Si", 0.3325, 0.171, 0.6083], ["Si", 0.5032, 0.5048, 0.609], ["Si", 0.6629, 0.8245, 0.6103], ["Si", 0.5011, 0.997, 0.6097], ["Si", 0.6636, 0.3295, 0.6106], ["Si", 0.8322, 0.664, 0.6099], ["Si", 0.8334, 0.1644, 0.6118], ["C", 0.166, 0.6675, 0.5944], ["C", 0.3366, 0.0038, 0.5965], ["C", 0.1641, 0.1636, 0.5945], ["C", 0.3322, 0.4984, 0.5961], ["C", 0.4974, 0.8288, 0.5964], ["C", 0.5014, 0.3357, 0.5959], ["C", 0.6682, 0.6654, 0.5944], ["C", 0.8295, 0.9961, 0.5968], ["C", 0.6672, 0.1652, 0.5967], ["C", 0.833, 0.4958, 0.5972], ["C", 0.9998, 0.8318, 0.5954], ["C", 0.0009, 0.3325, 0.597], ["Si", 0.1663, 0.6667, 0.5533], ["Si", 0.3341, 0.0009, 0.5539], ["Si", 0.1659, 0.1658, 0.5531], ["Si", 0.333, 0.4998, 0.5538], ["Si", 0.4994, 0.8321, 0.554], ["Si", 0.5008, 0.3341, 0.5538], ["Si", 0.6673, 0.6667, 0.5534], ["Si", 0.832, 0.9988, 0.5543], ["Si", 0.6671, 0.1664, 0.5543], ["Si", 0.8333, 0.499, 0.5544], ["Si", 0.9996, 0.8328, 0.5537], ["Si", 0.0, 0.3331, 0.5542], ["C", 0.1667, 0.5, 0.5398], ["C", 0.3333, 0.8333, 0.5398], ["C", 0.1667, 1.0, 0.5398], ["C", 0.3333, 0.3333, 0.5398], ["C", 0.5, 0.6667, 0.5398], ["C", 0.5, 0.1667, 0.5398], ["C", 0.6667, 0.5, 0.5398], ["C", 0.8333, 0.8333, 0.5398], ["C", 0.6667, 1.0, 0.5398], ["C", 0.8333, 0.3333, 0.5398], ["C", 0.0, 0.6667, 0.5398], ["C", 0.0, 0.1667, 0.5398], ["Si", 0.1667, 0.5, 0.4977], ["Si", 0.3333, 0.8333, 0.4977], ["Si", 0.1667, 1.0, 0.4977], ["Si", 0.3333, 0.3333, 0.4977], ["Si", 0.5, 0.6667, 0.4977], ["Si", 0.5, 0.1667, 0.4977], ["Si", 0.6667, 0.5, 0.4977], ["Si", 0.8333, 0.8333, 0.4977], ["Si", 0.6667, 1.0, 0.4977], ["Si", 0.8333, 0.3333, 0.4977], ["Si", 0.0, 0.6667, 0.4977], ["Si", 0.0, 0.1667, 0.4977], ["C", 0.1667, 0.6667, 0.4836], ["C", 0.3333, 0.0, 0.4836], ["C", 0.1667, 0.1667, 0.4836], ["C", 0.3333, 0.5, 0.4836], ["C", 0.5, 0.8333, 0.4836], ["C", 0.5, 0.3333, 0.4836], ["C", 0.6667, 0.6667, 0.4836], ["C", 0.8333, 0.0, 0.4836], ["C", 0.6667, 0.1667, 0.4836], ["C", 0.8333, 0.5, 0.4836], ["C", 0.0, 0.8333, 0.4836], ["C", 0.0, 0.3333, 0.4836], ["Si", 0.1667, 0.6667, 0.4416], ["Si", 0.3333, 0.0, 0.4416], ["Si", 0.1667, 0.1667, 0.4416], ["Si", 0.3333, 0.5, 0.4416], ["Si", 0.5, 0.8333, 0.4416], ["Si", 0.5, 0.3333, 0.4416], ["Si", 0.6667, 0.6667, 0.4416], ["Si", 0.8333, 0.0, 0.4416], ["Si", 0.6667, 0.1667, 0.4416], ["Si", 0.8333, 0.5, 0.4416], ["Si", 0.0, 0.8333, 0.4416], ["Si", 0.0, 0.3333, 0.4416], ["C", 1.0, 0.5, 0.4278], ["C", 0.1667, 0.8333, 0.4278], ["C", 0.0, 0.0, 0.4278], ["C", 0.1667, 0.3333, 0.4278], ["C", 0.3333, 0.6667, 0.4278], ["C", 0.3333, 0.1667, 0.4278], ["C", 0.5, 0.5, 0.4278], ["C", 0.6667, 0.8333, 0.4278], ["C", 0.5, 1.0, 0.4278], ["C", 0.6667, 0.3333, 0.4278], ["C", 0.8333, 0.6667, 0.4278], ["C", 0.8333, 0.1667, 0.4278], ["Si", 1.0, 0.5, 0.3856], ["Si", 0.1667, 0.8333, 0.3856], ["Si", 0.0, 0.0, 0.3856], ["Si", 0.1667, 0.3333, 0.3856], ["Si", 0.3333, 0.6667, 0.3856], ["Si", 0.3333, 0.1667, 0.3856], ["Si", 0.5, 0.5, 0.3856], ["Si", 0.6667, 0.8333, 0.3856], ["Si", 0.5, 1.0, 0.3856], ["Si", 0.6667, 0.3333, 0.3856], ["Si", 0.8333, 0.6667, 0.3856], ["Si", 0.8333, 0.1667, 0.3856], ["C", 0.1667, 0.6667, 0.3716], ["C", 0.3333, 0.0, 0.3716], ["C", 0.1667, 0.1667, 0.3716], ["C", 0.3333, 0.5, 0.3716], ["C", 0.5, 0.8333, 0.3716], ["C", 0.5, 0.3333, 0.3716], ["C", 0.6667, 0.6667, 0.3716], ["C", 0.8333, 0.0, 0.3716], ["C", 0.6667, 0.1667, 0.3716], ["C", 0.8333, 0.5, 0.3716], ["C", 0.0, 0.8333, 0.3716], ["C", 0.0, 0.3333, 0.3716], ["H", 0.1667, 0.6667, 0.3478], ["H", 0.3333, 0.0, 0.3478], ["H", 0.1667, 0.1667, 0.3478], ["H", 0.3333, 0.5, 0.3478], ["H", 0.5, 0.8333, 0.3478], ["H", 0.5, 0.3333, 0.3478], ["H", 0.6667, 0.6667, 0.3478], ["H", 0.8333, 0.0, 0.3478], ["H", 0.6667, 0.1667, 0.3478], ["H", 0.8333, 0.5, 0.3478], ["H", 0.0, 0.8333, 0.3478], ["H", 0.0, 0.3333, 0.3478], ["Si", 0.0007, 0.5064, 0.9994], ["Si", 0.1698, 0.8366, 0.0032], ["Si", 0.9972, 0.9979, 0.0026], ["Si", 0.1662, 0.3296, 0.9976], ["Si", 0.3298, 0.6657, 0.9995], ["Si", 0.3326, 0.1637, 0.0013], ["Si", 0.4989, 0.502, 0.9999], ["Si", 0.673, 0.8374, 0.0004], ["Si", 0.4958, 0.0019, 0.0002], ["Si", 0.6684, 0.3359, 0.9983], ["Si", 0.834, 0.6682, 0.9997], ["Si", 0.8303, 0.1686, 0.9985], ["C", 0.1671, 0.6686, 0.0148], ["C", 0.3349, 0.002, 0.0163], ["C", 0.1661, 0.1655, 0.0136], ["C", 0.3304, 0.4985, 0.0132], ["C", 0.5017, 0.8352, 0.0119], ["C", 0.4995, 0.3336, 0.0129], ["C", 0.6669, 0.6688, 0.0139], ["C", 0.8339, 0.0042, 0.0147], ["C", 0.6645, 0.1672, 0.013], ["C", 0.8328, 0.5011, 0.0139], ["C", 0.0004, 0.8335, 0.0147], ["C", 0.0004, 0.3349, 0.0117], ["Si", 0.1663, 0.6663, 0.0563], ["Si", 0.3342, 0.0007, 0.0572], ["Si", 0.1667, 0.1669, 0.056], ["Si", 0.3321, 0.4992, 0.0555], ["Si", 0.5005, 0.8336, 0.0554], ["Si", 0.5002, 0.3333, 0.0555], ["Si", 0.6665, 0.6669, 0.0559], ["Si", 0.8331, 0.001, 0.0564], ["Si", 0.6663, 0.1669, 0.0555], ["Si", 0.833, 0.4999, 0.0557], ["Si", 0.9996, 0.8326, 0.0565], ["Si", 0.0002, 0.3336, 0.0549], ["C", 0.1667, 0.5, 0.0699], ["C", 0.3333, 0.8333, 0.0699], ["C", 0.1667, 1.0, 0.0699], ["C", 0.3333, 0.3333, 0.0699], ["C", 0.5, 0.6667, 0.0699], ["C", 0.5, 0.1667, 0.0699], ["C", 0.6667, 0.5, 0.0699], ["C", 0.8333, 0.8333, 0.0699], ["C", 0.6667, 1.0, 0.0699], ["C", 0.8333, 0.3333, 0.0699], ["C", 0.0, 0.6667, 0.0699], ["C", 0.0, 0.1667, 0.0699], ["Si", 0.1667, 0.5, 0.112], ["Si", 0.3333, 0.8333, 0.112], ["Si", 0.1667, 1.0, 0.112], ["Si", 0.3333, 0.3333, 0.112], ["Si", 0.5, 0.6667, 0.112], ["Si", 0.5, 0.1667, 0.112], ["Si", 0.6667, 0.5, 0.112], ["Si", 0.8333, 0.8333, 0.112], ["Si", 0.6667, 1.0, 0.112], ["Si", 0.8333, 0.3333, 0.112], ["Si", 0.0, 0.6667, 0.112], ["Si", 0.0, 0.1667, 0.112], ["C", 0.1667, 0.6667, 0.1261], ["C", 0.3333, 0.0, 0.1261], ["C", 0.1667, 0.1667, 0.1261], ["C", 0.3333, 0.5, 0.1261], ["C", 0.5, 0.8333, 0.1261], ["C", 0.5, 0.3333, 0.1261], ["C", 0.6667, 0.6667, 0.1261], ["C", 0.8333, 0.0, 0.1261], ["C", 0.6667, 0.1667, 0.1261], ["C", 0.8333, 0.5, 0.1261], ["C", 0.0, 0.8333, 0.1261], ["C", 0.0, 0.3333, 0.1261], ["Si", 0.1667, 0.6667, 0.1681], ["Si", 0.3333, 0.0, 0.1681], ["Si", 0.1667, 0.1667, 0.1681], ["Si", 0.3333, 0.5, 0.1681], ["Si", 0.5, 0.8333, 0.1681], ["Si", 0.5, 0.3333, 0.1681], ["Si", 0.6667, 0.6667, 0.1681], ["Si", 0.8333, 0.0, 0.1681], ["Si", 0.6667, 0.1667, 0.1681], ["Si", 0.8333, 0.5, 0.1681], ["Si", 0.0, 0.8333, 0.1681], ["Si", 0.0, 0.3333, 0.1681], ["C", 1.0, 0.5, 0.1819], ["C", 0.1667, 0.8333, 0.1819], ["C", 0.0, 0.0, 0.1819], ["C", 0.1667, 0.3333, 0.1819], ["C", 0.3333, 0.6667, 0.1819], ["C", 0.3333, 0.1667, 0.1819], ["C", 0.5, 0.5, 0.1819], ["C", 0.6667, 0.8333, 0.1819], ["C", 0.5, 1.0, 0.1819], ["C", 0.6667, 0.3333, 0.1819], ["C", 0.8333, 0.6667, 0.1819], ["C", 0.8333, 0.1667, 0.1819], ["Si", 1.0, 0.5, 0.2241], ["Si", 0.1667, 0.8333, 0.2241], ["Si", 0.0, 0.0, 0.2241], ["Si", 0.1667, 0.3333, 0.2241], ["Si", 0.3333, 0.6667, 0.2241], ["Si", 0.3333, 0.1667, 0.2241], ["Si", 0.5, 0.5, 0.2241], ["Si", 0.6667, 0.8333, 0.2241], ["Si", 0.5, 1.0, 0.2241], ["Si", 0.6667, 0.3333, 0.2241], ["Si", 0.8333, 0.6667, 0.2241], ["Si", 0.8333, 0.1667, 0.2241], ["C", 0.1667, 0.6667, 0.2381], ["C", 0.3333, 0.0, 0.2381], ["C", 0.1667, 0.1667, 0.2381], ["C", 0.3333, 0.5, 0.2381], ["C", 0.5, 0.8333, 0.2381], ["C", 0.5, 0.3333, 0.2381], ["C", 0.6667, 0.6667, 0.2381], ["C", 0.8333, 0.0, 0.2381], ["C", 0.6667, 0.1667, 0.2381], ["C", 0.8333, 0.5, 0.2381], ["C", 0.0, 0.8333, 0.2381], ["C", 0.0, 0.3333, 0.2381], ["H", 0.1667, 0.6667, 0.2619], ["H", 0.3333, 0.0, 0.2619], ["H", 0.1667, 0.1667, 0.2619], ["H", 0.3333, 0.5, 0.2619], ["H", 0.5, 0.8333, 0.2619], ["H", 0.5, 0.3333, 0.2619], ["H", 0.6667, 0.6667, 0.2619], ["H", 0.8333, 0.0, 0.2619], ["H", 0.6667, 0.1667, 0.2619], ["H", 0.8333, 0.5, 0.2619], ["H", 0.0, 0.8333, 0.2619], ["H", 0.0, 0.3333, 0.2619], ["O", 0.2856, 0.977, 0.9227], ["O", 0.2597, 0.5309, 0.7315], ["O", 0.9567, 0.6461, 0.7074], ["Y", 0.0591, 0.0456, 0.7963], ["B", 0.4206, 0.4022, 0.8879], ["Y", 0.1154, 0.8007, 0.8476], ["O", 0.5477, 0.172, 0.8068], ["O", 0.8087, 0.8521, 0.7911], ["B", 0.1677, 0.6171, 0.6595], ["O", 0.0349, 0.5249, 0.6466], ["O", 0.4341, 0.3936, 0.8584], ["O", 0.2378, 0.1113, 0.7639], ["B", 0.5909, 0.657, 0.6612], ["B", 0.119, 0.3131, 0.8187], ["O", 0.9804, 0.2178, 0.8068], ["O", 0.3176, 0.6622, 0.9637], ["O", 0.5086, 0.9807, 0.6458], ["Y", 0.4578, 0.5736, 0.8279], ["O", 0.9008, 0.5818, 0.856], ["O", 0.3182, 0.1255, 0.9643], ["O", 0.732, 0.1083, 0.7969], ["O", 0.4526, 0.7721, 0.9119], ["O", 0.1408, 0.6688, 0.7409], ["O", 0.8335, 0.6781, 0.964], ["B", 0.4971, 0.8293, 0.7762], ["O", 0.9171, 0.2051, 0.7219], ["O", 0.7443, 0.1927, 0.8983], ["B", 0.5688, 0.277, 0.6725], ["B", 0.5608, 0.4286, 0.7755], ["B", 0.4909, 0.9488, 0.7267], ["O", 0.6481, 0.3182, 0.6471], ["O", 0.0036, 0.9991, 0.6456], ["O", 0.4939, 0.4214, 0.7481], ["Y", 0.34, 0.5174, 0.9318], ["O", 0.1727, 0.3105, 0.9609], ["O", 0.8159, 0.1628, 0.962], ["B", 0.8495, 0.2721, 0.7262], ["B", 0.2513, 0.2488, 0.6601], ["B", 0.9178, 0.5999, 0.886], ["O", 0.1938, 0.2443, 0.824], ["O", 0.6759, 0.3428, 0.9621], ["O", 0.5113, 0.528, 0.6453], ["B", 0.8566, 0.2354, 0.8054], ["Y", 0.1677, 0.7039, 0.9294], ["B", 0.6229, 0.1801, 0.8837], ["O", 0.1608, 0.9324, 0.7194], ["O", 0.1362, 0.4981, 0.9135], ["O", 0.486, 0.1308, 0.6817], ["O", 0.2104, 0.9718, 0.8125], ["O", 0.515, 0.8538, 0.7449], ["O", 0.601, 0.6504, 0.6912], ["O", 0.5172, 0.9379, 0.6972], ["O", 0.5225, 0.5173, 0.904], ["Y", 0.2446, 0.905, 0.7688], ["Y", 0.6814, 0.515, 0.9356], ["O", 0.1557, 0.6768, 0.8107], ["O", 0.7251, 0.7108, 0.7459], ["B", 0.5901, 0.079, 0.7989], ["O", 0.6081, 0.2628, 0.8633], ["O", 0.8686, 0.3601, 0.8125], ["O", 0.6478, 0.7909, 0.6466], ["O", 0.3289, 0.1999, 0.6447], ["Y", 0.1587, 0.1214, 0.9294], ["Y", 0.377, 0.1859, 0.8335], ["O", 0.843, 0.1645, 0.6477], ["B", 0.3988, 0.7643, 0.8833], ["Y", 0.0047, 0.8198, 0.6712], ["Y", 0.4884, 0.6268, 0.7318], ["B", 0.1785, 0.5609, 0.7488], ["O", 0.1242, 0.4928, 0.7753], ["O", 0.1991, 0.862, 0.9669], ["O", 0.9772, 0.8706, 0.7563], ["O", 0.438, 0.0275, 0.7389], ["Y", 0.9159, 0.3551, 0.929], ["Y", 0.7232, 0.4331, 0.8254], ["Y", 0.3606, 0.1869, 0.7225], ["O", 0.0063, 0.5257, 0.9634], ["O", 0.5659, 0.3633, 0.694], ["O", 0.2808, 0.0288, 0.8715], ["B", 0.8128, 0.7844, 0.8194], ["O", 0.297, 0.6517, 0.646], ["O", 0.2239, 0.2235, 0.6896], ["O", 0.9523, 0.9474, 0.7072], ["O", 0.1737, 0.3081, 0.6462], ["O", 0.4247, 0.7041, 0.86], ["O", 0.4744, 0.7001, 0.7848], ["O", 0.4651, 0.0023, 0.9626], ["O", 0.9795, 0.9885, 0.9653], ["B", 0.5026, 0.015, 0.674], ["O", 0.7097, 0.8658, 0.9629], ["O", 0.4835, 0.9315, 0.7928], ["O", 0.2958, 0.3062, 0.9039], ["O", 0.1745, 0.8353, 0.6448], ["O", 0.5003, 0.5066, 0.9639], ["B", 0.1415, 0.548, 0.8037], ["O", 0.491, 0.3984, 0.8024], ["Y", 0.975, 0.1366, 0.6792], ["B", 0.3256, 0.9947, 0.9539], ["B", 0.0332, 0.9235, 0.7268], ["O", 0.5024, 0.0516, 0.895], ["O", 0.8394, 0.4932, 0.9067], ["B", 0.8498, 0.9443, 0.9495], ["Y", 0.7308, 0.5167, 0.7242], ["O", 0.9438, 0.8619, 0.8324], ["O", 0.1739, 0.6572, 0.6891], ["O", 0.7815, 0.3382, 0.7297], ["O", 0.8305, 0.6665, 0.6457], ["O", 0.7053, 0.4731, 0.775], ["O", 0.175, 0.4606, 0.8234], ["B", 0.346, 0.9792, 0.8917], ["B", 0.8263, 0.8036, 0.7636], ["O", 0.0252, 0.7323, 0.8962], ["Y", 0.6351, 0.9911, 0.9275], ["B", 0.0875, 0.6565, 0.7114], ["O", 0.863, 0.9899, 0.9215], ["O", 0.697, 0.6592, 0.8275], ["O", 0.301, 0.8207, 0.8821]]}, "definitions": "The barrier for holes is the channel's valence edge less the insulator's, and that for electrons is the insulator's conduction edge less the channel's. By our own rule, the glass's valence edge passes over one filled level for every 20 anions, which in oxides usually puts it 0.2 to 0.7 eV under the highest, and with nitrogen can put it further. Its conduction edge passes over up to as many empty levels that are spread over fewer than ten atoms.", "run_times": ["r²SCAN and HSE06 on the channel's crystal (8 atoms): 8 s on 16 vCPUs (Intel Xeon).", "melt, quench and vibrations of the glass with PET-MAD, 6 runs (120 atoms): 2,183 to 2,695 s each on 4 vCPUs (AMD EPYC).", "r²SCAN relaxation of the glass in the DFT code, 6 runs (120 atoms): 312 to 987 s each on 16 vCPUs (Intel Xeon).", "levels of the glass in the DFT code, once with HSE06 and twice with dielectric-dependent PBE0, 6 runs (120 atoms): 339 to 738 s each on 16 vCPUs (Intel Xeon).", "melt and quench of the insulator on the channel with PET-MAD, 10 runs (285 atoms): 824 to 1,957 s each on 16 vCPUs (AMD EPYC, Intel Xeon).", "r²SCAN relaxation of the stack in the DFT code, 10 runs (381 atoms): 216 to 492 s each on 16 vCPUs (Intel Xeon)."]}